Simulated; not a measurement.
{"formula": "MnI3", "space_group": "C2/m", "property": "relaxed structure and formation energy", "method": {"name": "r²SCAN+U+rVV10 (U = 1.7 eV on Mn)", "program": "dft", "known_error": "On oxides and halides with a U in our tests, it missed measured formation enthalpies by 0.03 eV per atom and volumes by 2% on average. Its competing phases and elements may have used any of our builds. Put on one zero, their energies agreed within 0.13 meV per atom in nine of ten, but about one magnetic run in fifty ended in another state."}, "notes": ["The values with spin–orbit coupling rest on a further run, with no atom moved and the spins started along c. All the others leave it out.", "The hull is built from a list of measured and predicted phases of these elements, in the same method. Most of those were relaxed by a learned potential and then loosely by DFT, which in a few left the potential's cell as it was.", "The energies of the metals with a U, and of O₂, F₂ and Cl₂, each have a shift that is fitted to measured formation enthalpies.", "The states at the Fermi level are averaged over about 0.1 eV.", "A label such as I1 counts that element's sites, in the structure's order.", "The formation energy is relative to Mn's fitted energy and solid I₂.", "r²SCAN+U+rVV10 can choose the wrong magnetic order, or give one to a crystal that really has none."], "caution": "Some of these results are doubtful; see the notes after them.", "values": {"formation_energy_eV_per_atom": -0.531, "energy_above_hull_meV_per_atom": 105, "band_gap_eV": 0.0, "states_at_fermi_level_per_eV_per_atom": 0.74, "unenhanced_sommerfeld_coefficient_mJ_per_K2_per_mol_of_atoms": 1.75, "density_g_per_cm3": 5.24, "volume_Å3_per_atom": 34.54, "magnetic_order": "ferromagnetic", "kind_of_order_is_decided_in_this_method": true, "net_moment_μB_per_formula_unit": 4.0, "formation_energy_with_spin_orbit_eV_per_atom": -0.538, "band_gap_with_spin_orbit_eV": 0.0, "states_at_fermi_level_with_spin_orbit_per_eV_per_atom": 0.81, "dimensions_of_bonding": 2, "is_polar": false, "nearest_neighbours_Å": {"Mn–I": 2.81}, "neighbours": {"Mn": "6 I (2 at 2.81, 2 at 2.82 and 2 at 2.83 Å) [MnI₆ octahedron]", "I1": "2 Mn at 2.82 Å (91° apart)", "I2": "2 Mn at 2.81 and 2.83 Å (92° apart)"}, "lowest_mixture_of_other_formulas": [{"formula": "MnI2", "space_group": "P-3m1", "share_of_atoms": 0.75, "formation_energy_eV_per_atom": -0.848, "structure_is_from": "the Materials Project"}, {"formula": "I2", "share_of_atoms": 0.25}], "energy_above_that_mixture_meV_per_atom": 105}, "structure": {"cell": {"a": 7.007, "b": 12.124, "c": 6.941, "beta": 110.4}, "sites": [["Mn", "4g", 0, 0.1663, 0], ["I", "4i", 0.2407, 0, 0.255], ["I", "8j", 0.2452, 0.1713, 0.7515]], "relaxed_in": "r²SCAN+U+rVV10 (U = 1.7 eV on Mn)", "before_relaxation": {"source": "a calculated one from the Alexandria database", "space_group": "C2/m", "cell": {"a": 7.085, "b": 12.319, "c": 7.346, "beta": 107.63}, "sites": [["Mn", "4g", 0, 0.1659, 0], ["I", "4i", 0.2074, 0, 0.2342], ["I", "8j", 0.2436, 0.1817, 0.7712]]}}, "notes_on_the_results": {"notes": ["DFT reaches this structure both by itself and after a learned potential has taken the relaxation's first steps. No distortion of lower symmetry was looked for, except any that an order of spins or orbitals brings, so the crystal may be unstable against one.", "Through its 6 I, Mn shares edges with 3 Mn.", "The strongest bonds, judged by their lengths, form layers, and the shortest contact between those is I–I at 3.95 Å.", "Another structure of this formula, one built by analogy with a form of CrI₃, in space group P3_112, is level with the crystal, and has nearly the same volume.", "Occupations of the d shells' natural orbitals, out of 1 for each spin, with U = 1.7 eV on Mn: Mn, majority 1.00 × 3, 0.95, 0.94 and minority 0.16, 0.15, 0.03 × 3.", "The electrons with a U may settle in several states, and this is the lowest that a search found in this cell.", "The crystal comes out as a metal with its U, which suits insulators: a U favours moments, and an order of charges or orbitals that would open a gap can be missed."]}, "run_times": {"relaxation_and_ground_state": ["The learned potential PET-OMat, first guess at the structure, which DFT may not use (8 atoms): 10 s on 4 vCPUs (AMD EPYC).", "r²SCAN+U+rVV10 single point, 11 runs (8 atoms, spin-polarised): from 12 s (3×3×3 k-mesh, light settings) to 50 s (80 k-points, light settings) on 4 vCPUs (Intel Xeon), summing to 5.2 min.", "r²SCAN+U+rVV10 single point, 16 runs (spin-polarised, light settings): from 9 s (8 atoms, 96 k-points) to 42 s (32 atoms, 25 k-points) on 16 vCPUs (Intel Xeon), summing to 4.3 min.", "r²SCAN+U+rVV10 search for the lowest filling of the orbitals, 3 runs (8 atoms, spin-polarised, light settings): from 26 s to 37 s (both of those: 12 k-points) on 4 vCPUs (Intel Xeon), summing to 92 s.", "r²SCAN+U+rVV10 relaxation, 10 runs (spin-polarised): from 12 s (8 atoms, 4×4×4 k-mesh, 2 steps) to 4.1 min (32 atoms, 40 k-points, 7 steps) on 16 vCPUs (Intel Xeon), summing to 21 min.", "r²SCAN+U+rVV10 single point with band energies, 2 runs (8 atoms, 288 k-points, spin-polarised): 26 s (bands at 5 k-points) and 38 s (bands at 272 k-points) on 16 vCPUs (Intel Xeon).", "r²SCAN+U+rVV10 single point with density of states (8 atoms, 80 k-points, 640-point k-mesh for the density of states, spin-polarised): 15 s on 16 vCPUs (Intel Xeon).", "r²SCAN+U+rVV10+SOC single point with density of states (8 atoms, 80 k-points, 640-point k-mesh for the density of states): 77 s on 16 vCPUs (Intel Xeon).", "Together these used 7.9 vCPU-hours."]}}